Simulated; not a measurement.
{"formula": "Cs6Au2BrCl3", "space_group": "C2/m", "property": "relaxed structure and formation energy", "method": {"name": "r²SCAN+rVV10", "program": "our DFT code"}, "notes": ["A learned potential took the relaxation's first steps, and DFT finished it. No distortion of lower symmetry was looked for, except any that an order of spins or orbitals brings, so the crystal may be unstable against one.", "The values with spin–orbit coupling rest on a further run, with no atom moved. All the others leave it out. In our tests on six compounds, our DFT code and VASP differed by 0.01 eV per atom on average in the coupling's effect on the formation energy.", "The hull is built from a list of measured and predicted phases of these elements, in the same method. Most of those were relaxed by a learned potential and then loosely by DFT, which in a few left the potential's cell as it was.", "In our tests the cohesive energies of 22 transition metals missed by 0.4 eV per atom on average, and a compound carries its elements' errors in proportion.", "A label such as Cs1 counts that element's sites, in the structure's order.", "The formation energy is relative to bcc Cs, fcc Au, solid Br₂ and Cl₂ molecules.", "Our list of phases has no other structure of this formula, so none was compared.", "In our tests on compounds of Rh, Ir, Pd, Pt or Au with oxygen or a halogen, the gap in r²SCAN+rVV10 was typically 30 to 50% narrower than HSE06's, which may itself be too wide."], "values": {"formation_energy_eV_per_atom": -1.556, "energy_above_hull_meV_per_atom": 65, "cohesive_energy_eV_per_atom": 3.03, "band_gap_eV": 3.44, "gap_is_direct": false, "least_direct_gap_eV": 3.56, "density_g_per_cm3": 4.36, "volume_Å3_per_atom": 43.7, "magnetic_order": "none", "formation_energy_with_spin_orbit_eV_per_atom": -1.534, "band_gap_with_spin_orbit_eV": 3.4, "least_direct_gap_with_spin_orbit_eV": 3.51, "dimensions_of_bonding": 3, "is_polar": false, "nearest_neighbours_Å": {"Cs–Cl": 3.46, "Cs–Au": 3.57, "Cs–Br": 3.58}, "neighbours": {"Cs1": "3 Cl (1 at 3.46 and 2 at 3.47 Å) and 3 Au (1 at 3.57 and 2 at 3.58 Å)", "Cs2": "3 Cl at 3.47 Å, 2 Au at 3.58 Å and 1 Br at 3.59 Å [CsCl₃Br, with angles of 90, 91 and 179°]", "Cs3": "3 Cl (2 at 3.46 and 1 at 3.48 Å), 1 Au at 3.58 Å and 2 Br at 3.58 Å", "Au": "6 Cs (1 at 3.57 and 5 at 3.58 Å) [octahedron, angles 87 to 94°]", "Br": "6 Cs (4 at 3.58 and 2 at 3.59 Å) [BrCs₆ octahedron]", "Cl1 and Cl2": "6 Cs at 3.46 to 3.48 Å [ClCs₆ octahedron]"}, "lowest_mixture_of_other_formulas": [{"formula": "CsCl", "space_group": "Pm-3m", "share_of_atoms": 0.5, "formation_energy_eV_per_atom": -2.341, "structure_is_from": "the Materials Project"}, {"formula": "CsAu", "space_group": "Cmcm", "share_of_atoms": 0.333, "formation_energy_eV_per_atom": -0.321, "structure_is_from": "Alexandria"}, {"formula": "CsBr", "space_group": "Pm-3m", "share_of_atoms": 0.167, "formation_energy_eV_per_atom": -2.06, "structure_is_from": "the Materials Project"}], "energy_above_that_mixture_meV_per_atom": 65}, "structure": {"cell": {"a": 21.758, "b": 4.961, "c": 10.005, "beta": 103.8}, "sites": [["Cs", "4i", 0.1637, 0, 0.5931], ["Cs", "4i", 0.1698, 0, 0.0805], ["Cs", "4i", 0.4983, 0, 0.2574], ["Au", "4i", 0.3322, 0, 0.6621], ["Br", "2a", 0, 0, 0], ["Cl", "2c", 0, 0, 0.5], ["Cl", "4i", 0.3339, 0, 0.1637]], "relaxed_in": "r²SCAN+rVV10", "before_relaxation": {"source": "a calculated one from the Alexandria database", "space_group": "C2/m", "cell": {"a": 22.367, "b": 5.095, "c": 10.293, "beta": 103.74}, "sites": [["Cs", "4i", 0.1632, 0, 0.5914], ["Cs", "4i", 0.1692, 0, 0.0757], ["Cs", "4i", 0.4978, 0, 0.2559], ["Au", "4i", 0.3326, 0, 0.6661], ["Br", "2a", 0, 0, 0], ["Cl", "2c", 0, 0, 0.5], ["Cl", "4i", 0.3338, 0, 0.1662]]}}, "notes_on_the_results": {"notes": ["The CsAu in the mixture lies 4 meV per atom below a measured form, which is in space group Pm-3m (COD 1517937).", "No moments survive from a start with parallel spins.", "The band gap is indirect, from a point near k = (0.11, 0.44, −0.5) to the zone-boundary point k = (1, 0, −0.5). The least direct gap lies at the zone-boundary point k = (1, 0, −0.5). Here k is in the reciprocal axes of the conventional cell."], "on_the_method": {"known_error": "On compounds with a large volume per atom in our tests, it missed measured formation enthalpies by 0.06 eV per atom and volumes by 1.7% on average. Its competing phases and elements may have used any of our builds. Put on one zero, their energies agreed within 0.13 meV per atom in nine of ten, but about one magnetic run in fifty ended in another state."}}, "run_times": {"relaxation_and_ground_state": ["The learned potential PET-MAD, first guess at the structure, which DFT may not use (12 atoms): 7 s on 4 vCPUs (AMD EPYC).", "Our DFT code, r²SCAN+rVV10 single point, 2 runs (12 atoms): 12 s (15 k-points) and 35 s (25 k-points, spin-polarised) on 4 vCPUs (Intel Xeon).", "Our DFT code, r²SCAN+rVV10 relaxation, 2 runs (12 atoms): 11 s (25 k-points, 7 steps) and 14 s (96 k-points, 2 steps) on 16 vCPUs (Intel Xeon).", "Our DFT code, r²SCAN+rVV10 single point with band energies, 2 runs (12 atoms, 24 k-points): 7 s (bands at 20 k-points) and 22 s (bands at 63 k-points) on 16 vCPUs (Intel Xeon).", "Our DFT code, r²SCAN+rVV10+SOC single point with band energies (12 atoms, 15 k-points, bands at 11 k-points): 16 s on 16 vCPUs (Intel Xeon).", "Together these used 22 vCPU-minutes."]}}